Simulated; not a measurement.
{"formula": "Zr2NbMoC4", "space_group": "R3m", "property": "plasma frequency and Fermi velocity", "method": {"name": "r²SCAN", "program": "The DFT code and BoltzTraP2 26.3.1", "known_error": "In our tests on 28 metals, its plasma frequencies missed the measured ones by 13% in the median and were mostly too high, most of all in the magnets Fe and FeSn, at 1.7 and 2.6 times the measured."}, "notes": ["BoltzTraP2 interpolated the bands from 198 irreducible k-points. The sums over the Fermi surface are at 300 K, without spin–orbit coupling. The plasma frequency is Drude's, unscreened. All electrons are taken to have one mean free path λ, which isn't calculated. Correlations that make electrons heavier are left out."], "structure": {"cell": {"a": 3.233, "c": 31.389}, "sites": [["Zr", "3a", 0, 0, 0], ["Zr", "3a", 0, 0, 0.2457], ["Nb", "3a", 0, 0, 0.4932], ["Mo", "3a", 0, 0, 0.7493], ["C", "3a", 0, 0, 0.1206], ["C", "3a", 0, 0, 0.3772], ["C", "3a", 0, 0, 0.6227], ["C", "3a", 0, 0, 0.8678]], "relaxed_in": "r²SCAN", "starting_structure": "a calculated one from the Materials Project"}, "values": {"plasma_frequency_eV": 3.62, "rms_fermi_velocity_1e5_m_per_s": 4.69, "resistivity_times_mean_free_path_1e-16_ohm_m2": 18.9, "lowest_plasma_frequency_eV": 3.55, "highest_plasma_frequency_eV": 3.66, "resistivity_times_mean_free_path_along_best_axis_1e-16_ohm_m2": 17.9, "resistivity_times_mean_free_path_along_worst_axis_1e-16_ohm_m2": 21.4}, "ground_state": {"method": "r²SCAN", "program": "dft", "energy_above_hull_meV_per_atom": 91, "magnetic_order": "none"}, "notes_on_the_results": {"notes": ["The plasma frequency is 3.66 eV in the ab plane and 3.55 along c, with a root mean square of 3.62. On their own k-mesh, these sums have 0.27 states per eV and atom at the Fermi level.", "The resistivity times λ is 17.9 × 10⁻¹⁶ Ω m² in the ab plane and 21.4 along c, with a harmonic mean of 18.9."]}, "run_times": {"this_property": ["r²SCAN single point with band energies, 2 runs (8 atoms, 432 k-points): 10 s (bands at 198 k-points) and 21 s (bands at 88 k-points) on 4 vCPUs.", "r²SCAN single point with band energies (8 atoms, 432 k-points, bands at 320 k-points): 12 s on 16 vCPUs (AMD EPYC).", "BoltzTraP2, band interpolation and Boltzmann transport, 2 runs (8 atoms): 4 s (5 bands, 88 irreducible k-points) and 4 s (3 bands, 198 irreducible k-points) on 4 vCPUs (AMD EPYC).", "Together these used 5.8 vCPU-minutes."]}}